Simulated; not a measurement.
{"series": "Interstitial H at the dislocations of AlSb", "what_changes": "the dislocation", "about": "These values are gathered from the members' own records, and the series may have further members that aren't given here. A pair of members is compared in the methods that have both. The methods disagree on it if two put it in opposite orders, each by more than any stated margin, and it's otherwise too close to tell if one is within that margin. Signs are counted likewise. A percentage is null where the mean size is within the margin. Agreement between methods doesn't show that they're right.", "quantities": [{"quantity": "the binding energy at the best place found, with the Fermi level at mid-gap unless a note says otherwise, in eV (positive for attraction)", "methods_and_checks": ["Plane-wave PAW DFT, on periodic arrays of dislocations 1 to 4 nm apart. r²SCAN relaxed the structures, and the other methods are single points. This kind of calculation missed its small check against measurements. In Si, r²SCAN binds neutral O 44% and neutral B 90% more strongly than measured, and neutral Au 53% more weakly, though measurements average over sites. A weaker check of sites, mostly against images of nitride alloys, passed with 9 of 10: in eight cases in GaN, AlN and diamond (four from one experiment) r²SCAN puts the solute on the observed side of the core, as its size alone would, and in GaN it picks the dislocation that gathers more Al, but not the one that gathers more Mg. Binding energies in other hosts, and the charge levels, are unchecked."], "members": [{"member": "30° Shockley partial (Al core)", "note": "Its charge is +1 at the core and −1 in the perfect crystal. Its record lists doubts.", "r²SCAN": 1.25, "HSE06": 1.34, "dielectric-dependent r²SCAN hybrid": 1.36}, {"member": "30° Shockley partial (Sb core)", "note": "Its charge is −1 at the core and −1 in the perfect crystal. Its record lists doubts.", "r²SCAN": 0.91, "HSE06": 0.89, "dielectric-dependent r²SCAN hybrid": 0.96}, {"member": "90° Shockley partial (Al core; double period)", "note": "Its charge is +1 at the core and −1 in the perfect crystal. Its record lists doubts.", "r²SCAN": 1.28, "HSE06": 1.38, "dielectric-dependent r²SCAN hybrid": 1.39}, {"member": "90° Shockley partial (Sb core; double period)", "note": "Its charge is −1 at the core and −1 in the perfect crystal. Its Fermi level is 40% of the way up the gap. Its record lists doubts.", "r²SCAN": 0.95, "HSE06": 0.96, "dielectric-dependent r²SCAN hybrid": 1.0}], "agreement": {"margin": 0.03, "all methods": {"on_each_member's_sign": {"agree": 4, "disagree": 0}, "on_each_pair's_order": {"agree": 5, "disagree": 0, "too_close_to_tell": 1}}, "HSE06 against r²SCAN": {"on_each_member's_sign": {"agree": 4, "disagree": 0}, "on_each_pair's_order": {"agree": 5, "disagree": 0, "too_close_to_tell": 1}, "mean_difference": 0.045, "mean_absolute_difference_as_percent_of_the_mean_size": 5.0, "mean_absolute_difference_in_changes_between_members_as_percent_of_their_mean_size": 31.2}, "dielectric-dependent r²SCAN hybrid against r²SCAN": {"on_each_member's_sign": {"agree": 4, "disagree": 0}, "on_each_pair's_order": {"agree": 5, "disagree": 0, "too_close_to_tell": 1}, "mean_difference": 0.08, "mean_absolute_difference_as_percent_of_the_mean_size": 7.3, "mean_absolute_difference_in_changes_between_members_as_percent_of_their_mean_size": 17.0}}}]}